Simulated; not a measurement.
{"formula": "MoF5", "space_group": "C2/m", "property": "refractive index and optical absorption", "method": {"name": "r²SCAN+U+rVV10 by independent particles, moved to HSE06's gap, without excitons, local fields, phonons or spin–orbit coupling", "program": "dft", "known_error": "We have no test on magnets, and in our tests on 54 other crystals with direct gaps over 1.2 eV, it missed the refractive index measured below the gap by 3% on average."}, "notes": ["In a magnet one shift for all transitions is crude, and those within an ion's own shell, which colour many such crystals, are missing.", "The onsets share the error of HSE06's gap. In our one test on a magnet of a 4d or 5d metal HSE06's gap was about 2 eV wider than the measured one, and in 44 magnetic insulators of 3d metals it missed by 0.7 eV on average.", "Coordinates of k are in the reciprocal axes of the conventional cell.", "The remaining notes are on the crystal's structure and ground state.", "r²SCAN+U+rVV10 can choose the wrong magnetic order, or give one to a crystal that really has none.", "A U can give moments to a compound with one d electron that really has none, as it does the metal SrVO₃, and VO₂, whose ions really pair."], "caution": "The crystal's structure or ground state is in some doubt; see the notes after the results.", "values": {"refractive_index_at_long_wavelengths": 1.71, "electronic_permittivity": 2.91, "refractive_index_at_589_nm": 1.74, "refractive_index_at_589_nm_by_polarisation": {"at 26° from a": 1.71, "along b": 1.71, "at 35° from c": 1.81}, "birefringence_at_long_wavelengths": 0.096, "birefringence_at_589_nm": 0.1, "abbe_number": null, "onset_of_direct_absorption_at_1_per_μm_eV": 3.87, "onset_above_band_gap_eV": 1.46, "onset_of_direct_absorption_at_10_per_μm_eV": 4.02, "direct_absorption_at_589_nm_per_μm": 0, "efficiency_of_an_ideal_solar_cell_0.5_μm_thick_by_direct_absorption_percent": 2.5}, "structure": {"cell": {"a": 9.359, "b": 14.082, "c": 4.917, "beta": 98.99}, "sites": [["Mo", "4g", 0, 0.207, 0], ["Mo", "4i", 0.2605, 0, 0.7447], ["F", "4i", 0.1286, 0, 0.4309], ["F", "4i", 0.3427, 0, 0.1045], ["F", "8j", 0.1118, 0.1879, 0.332], ["F", "8j", 0.118, 0.2967, 0.8776], ["F", "8j", 0.1275, 0.1025, 0.8697], ["F", "8j", 0.1249, 0.4058, 0.3631]], "relaxed_in": "r²SCAN+U+rVV10 (U = 2.7 eV on Mo)", "starting_structure": "a calculated one from the Materials Project"}, "ground_state": {"method": "r²SCAN+U+rVV10", "program": "dft", "energy_above_hull_meV_per_atom": 0, "magnetic_order": "ferrimagnetic"}, "notes_on_the_results": {"notes": ["Every transition is moved up by 0.59 eV, which makes the least direct gap 2.42 eV, as in HSE06. That is also its band gap.", "The transition across r²SCAN+U+rVV10's least direct gap, at the zone-boundary point k = (0.5, 0.5, −0.5), is forbidden or nearly so: its Kane energy 2|p|²/m is under 0.01 eV. No transition at that point up to 3.0 eV higher has a mean Kane energy of 1 eV.", "Direct absorption that is under 1 per μm, but can still matter in a thick piece, begins at the least direct gap of 2.42 eV.", "Some polarisation reaches 1 per μm at 2.80 eV, and each has done so by 3.88 eV. But they don't all reach it at once until 5.47 eV.", "Up to 9 eV, the mean ε₂, smoothed by 0.1 eV, has peaks of 0.85 at 4.0 eV and 4.9 at 6.4 eV.", "The mean index rises by 0.0362 from 656 to 486 nm, for an Abbe number of 20.5, which doesn't count, since the crystal absorbs at or near those wavelengths.", "Sunlight (AM1.5G) offers 7.3 mA/cm² above the band gap of 2.42 eV, of which a film 500 nm thick on a mirror, with no reflection at its front, absorbs 1.3. With only the radiative loss of a perfect absorber with that gap, a film's efficiency would be 2.5%.", "The remaining notes are on the crystal's structure and ground state.", "Its opposed Mo moments are equal, as in an antiferromagnet, and it counts as ferrimagnetic only because no symmetry relates their sites.", "The gap in r²SCAN+U+rVV10 may be too narrow, but a U on Mo or W can also open a gap in a crystal that is really a metal."]}, "run_times": {"this_property": ["HSE06 single point with band energies (24 atoms, 24 k-points, bands at 5 k-points, spin-polarised): 59 s on 16 vCPUs (AMD EPYC).", "r²SCAN+U+rVV10 single point with independent-particle optics (24 atoms, 128 k-points, 188 bands, k·p interpolation between the k-points, spin-polarised): 82 s on 16 vCPUs (AMD EPYC).", "r²SCAN+U+rVV10 single point with independent-particle optics (24 atoms, 128 k-points, 1 k-point for the optics, 54 empty bands, spin-polarised): 61 s on 16 vCPUs (AMD EPYC).", "Together these used 54 vCPU-minutes."]}}